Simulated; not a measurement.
{"formula": "YScO3", "space_group": "Pnma", "property": "vacancy", "of": {"defect": "Y vacancy", "charge": 0}, "method": {"name": "r²SCAN supercell, relaxed in a fixed cell", "program": "dft", "known_error": "In 25 pure metals the vacancy's energy was 0.3 eV from the measured one on average and up to 1.1 eV off, and five vacancies other than O's in compounds with a gap were 0.2 to 1.1 eV too low; no alloy or metallic compound was checked, and of magnetic compounds only two oxides, whose O vacancies were 0.3 and 0.9 eV too high."}, "notes": ["It is in a supercell of 80 atoms that repeats every 10.8 Å.", "In the compound the chemical potential of Y is at most its element's, and wherever it is lower, the vacancy costs less by as much.", "Only the neutral defect was calculated, though in a crystal with a gap a charged one may cost less.", "The remaining notes are on the crystal's structure and ground state.", "The gap in r²SCAN is typically 20 to 30% too narrow, by our tests."], "caution": "Some of these results are doubtful; see the notes after them.", "values": {"formation_energy_with_its_atom_put_in_its_element_eV": 12.93, "the_same_with_no_atom_moved_eV": 15.4, "element_as": "hcp Y (space group P6_3/mmc, ferromagnetic in r²SCAN, unlike the real metal; the moments lower that metal by about 40 meV per Y atom)", "change_of_net_moment_muB": 1.0}, "structure": {"cell": {"a": 5.712, "b": 7.911, "c": 5.421}, "sites": [["Y", "4c", 0.0631, 0.25, 0.4803], ["Sc", "4a", 0, 0, 0], ["O", "4c", 0.4433, 0.25, 0.6292], ["O", "8d", 0.1939, 0.5677, 0.691]], "relaxed_in": "r²SCAN", "starting_structure": "a calculated one from the Materials Project"}, "ground_state": {"method": "r²SCAN", "program": "dft", "energy_above_hull_meV_per_atom": 15, "magnetic_order": "none"}, "notes_on_the_results": {"notes": ["Relaxing moves the nearest atoms: 6 O by between 0.24 Å inwards and 0.33 Å outwards. The distances that shorten by 0.4 Å or more, to under 3.6 Å, are 1 O–O from 2.88 to 1.49 Å, 4 O–Sc from 3.97 to 3.34 Å and 2 O–O from 4.11 to 3.56 Å.", "The crystal's gap in r²SCAN is 5.06 eV, and the vacancy leaves 1.0 empty states in it, about 0.7 eV above the valence band, and 2.0 empty states in it, about 3.9 eV above the valence band.", "Many real oxides, nitrides and halides trap a hole on one or two anions beside a cation's vacancy, and a functional without exact exchange tends to spread it. So such a vacancy's empty levels may lie much deeper in the gap, and nothing here shows that it is a shallow acceptor.", "A learned potential (PET-OMat) gave DFT its first guess. It also pushed the atoms around this vacancy to look for other minima, and the lowest that it reached in that way led DFT to the same energy as another starting structure. Four further starting structures for DFT had a new bond between two of the vacancy's anions. Those gave no clearly lower form. Also relaxed: the same site from the undistorted crystal, 0.61 eV higher (its largest move is O's 0.35 Å); the same site from a starting structure with bonded anions, 1.10 eV higher (its largest move is O's 0.71 Å and its shortest new contact is O–O at 1.49 Å); the same site from a starting structure with bonded anions, 1.50 eV higher (its largest move is O's 1.18 Å and its shortest new contact is O–O at 1.51 Å)."]}, "run_times": {"this_property": ["The learned potential PET-OMat, relaxations of a supercell with a vacancy (79 atoms, 1 defect position): 66 s on 16 vCPUs (AMD EPYC).", "r²SCAN relaxation in a fixed cell, 15 runs (8 k-points): from 27 s (80 atoms, 5 steps) to 3.2 min (79 atoms, spin-polarised, 14 steps) on 16 vCPUs (AMD EPYC), summing to 20 min.", "r²SCAN single point, 17 runs (79 atoms, spin-polarised): from 26 s (8 k-points) to 70 s (16 k-points) on 16 vCPUs, summing to 11 min.", "r²SCAN single point, 2 runs (20 atoms): 8 s (32 k-points) and 10 s (64 k-points) on 4 vCPUs (AMD EPYC).", "Together these used 8.8 vCPU-hours.", "Its runs, timed or not, include those on the perfect crystal, but not any shared ones behind its element's energy."]}}